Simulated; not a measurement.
{"formula": "NbIr3", "space_group": "P6_3/mmc", "property": "Mössbauer parameters", "of": {"nucleus": "193Ir"}, "method": {"name": "r²SCAN", "program": "dft", "known_error": "These runs use's own PAW data, which differ from the ground state's."}, "notes": ["Spin–orbit coupling is left out, which can move the gradients at and beside Ir. In our tests it moved some heavy elements' by next to nothing, and Bi's in Bi₂Se₃ by over half."], "caution": "The crystal's structure or ground state is in some doubt; see the notes after the results.", "values": {"sites": {"Ir": {"isomer_shift_mm_per_s": 0.61, "quadrupole_splitting_mm_per_s": -1.68, "Vzz_1e21_V_per_m2": -10.4, "asymmetry": 0.55, "Vzz_axis": "along c"}}}, "structure": {"cell": {"a": 5.545, "c": 4.453}, "sites": [["Nb", "2c", "1/3", "2/3", 0.25], ["Ir", "6h", 0.836, 0.672, 0.25]], "relaxed_in": "r²SCAN", "starting_structure": "a calculated one from the Materials Project"}, "ground_state": {"method": "r²SCAN", "program": "dft", "energy_above_hull_meV_per_atom": 7, "magnetic_order": "none"}, "notes_on_the_results": {"notes": ["The parameters are for atoms at rest. Velocities are for the γ ray of 73 keV. The splitting has the sign of eQVzz, for the ground level's tabulated quadrupole moment Q of +751 mb (Stone, IAEA, INDC(NDS)-0833, 2021).", "By Löwdin's projections in the DFT code, Ir's d orbitals hold 7.87 electrons, and dxy + dx²−y² − (dxz + dyz)/2 − dz² is 0.00, with z along the axis of Vzz. These counts move charge from anions to cations, so they compare only between sites with like neighbours, and to about 0.03 electron. A positive imbalance makes Vzz more positive, but uneven p orbitals, which aren't counted, often outweigh it.", "The isomer shift is against Ir metal, from the density at the nucleus by a straight line that is fitted to the measured shifts of 7 sites. So few sites make the known error itself unsure, and five of them are complex ions, which we calculated in salts of our own choice.", "The remaining notes are on the crystal's structure and ground state.", "The crystal lies 7 meV per atom above another structure of this formula, one built by analogy with a form of NbRh₃, in space group P6_3/mmc too but with its atoms arranged differently."]}, "run_times": {"this_property": ["r²SCAN single point with electric field gradients (8 atoms, 4,050 k-points): 38 s on 4 vCPUs (Intel Xeon).", "r²SCAN single point with electric field gradients on a coarser k-mesh as a check (8 atoms, 2,016 k-points): 38 s on 4 vCPUs (Intel Xeon).", "r²SCAN single point (8 atoms, 891 k-points): 13 s on 4 vCPUs (AMD EPYC).", "Together these used 5.9 vCPU-minutes."]}}